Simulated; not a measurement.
{"formula": "Sr2PdZrO6", "space_group": "P2_1/c", "property": "barrier to an ion's migration", "of": {"ion": "Sr", "charge": 2, "mechanism": "interstitial", "path": "the easiest"}, "method": {"name": "a search for hops in the learned potential PET-MAD, which gave no path to be calculated in r²SCAN", "program": "UPET 0.3.1 and ASE 3.30", "known_error": "For insulators' own interstitials we have compared only four barriers with measurements, and plain r²SCAN was 0.2 to 0.4 eV too low for F in three fluorites, and 0.06 for Ag in AgBr."}, "notes": ["Within one search, any second potential only recalculates the energies, with no atom moved, and its figures aren't given here.", "The remaining notes are on the crystal's structure and ground state.", "In our tests on compounds of Rh, Ir, Pd, Pt or Au with oxygen or a halogen, the gap in r²SCAN was typically 30 to 50% narrower than HSE06's, which may itself be too wide."], "values": {"barrier_eV": null}, "structure": {"cell": {"a": 5.691, "b": 5.667, "c": 9.826, "beta": 125.28}, "sites": [["Sr", "4e", 0.2454, 0.0191, 0.7489], ["Pd", "2a", 0, 0, 0], ["Zr", "2d", 0.5, 0, 0.5], ["O", "4e", 0.1907, 0.2287, 0.4712], ["O", "4e", 0.2407, 0.7202, 0.4704], ["O", "4e", 0.3012, 0.0067, 0.2453]], "relaxed_in": "r²SCAN", "starting_structure": "a calculated one from the Alexandria database"}, "ground_state": {"method": "r²SCAN", "program": "dft", "energy_above_hull_meV_per_atom": 0, "magnetic_order": "none"}, "notes_on_the_results": {"notes": ["No barrier is given, since in the learned potential PET-MAD the atoms round the interstitial rearrange too far for it to be followed from site to site. That rests on structures that the potential relaxed and DFT didn't."]}, "run_times": {"this_property": ["The learned potential PET-MAD, relaxations and nudged elastic bands for an interstitial's hops, unfinished (81 atoms): 2.1 min on 16 vCPUs (AMD EPYC)."]}}